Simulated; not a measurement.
{"formula": "NbS3", "space_group": "Cmcm", "property": "band gap", "method": {"name": "HSE06, without phonons or spin–orbit coupling", "program": "dft", "known_error": "In our tests HSE06 closed several narrow gaps, of up to 0.3 eV, and an optical one of 0.75 eV. A zero can also be false where the real crystal has a lower symmetry."}, "notes": ["The calculation keeps the crystal's symmetry, so it could miss a gap that needs orbitals or charges to order, or atoms to pair."], "caution": "The crystal's structure or ground state is in some doubt; see the notes after the results.", "values": {"band_gap_eV": 0.0}, "measured": ["Measured on NbS3 (type II, P21/m): band gap 0.38 eV (Peierls (CDW) gap 2Δ, below the Peierls transition, resistivity)."], "structure": {"cell": {"a": 4.906, "b": 17.895, "c": 3.348}, "sites": [["Nb", "4c", 0, 0.1688, 0.25], ["S", "4c", 0, 0.7255, 0.25], ["S", "8g", 0.2365, 0.913, 0.25]], "relaxed_in": "r²SCAN+rVV10", "starting_structure": "a calculated one from the Alexandria database"}, "ground_state": {"method": "r²SCAN+rVV10", "program": "dft", "energy_above_hull_meV_per_atom": 54, "band_gap_eV": 0.0, "magnetic_order": "none"}, "notes_on_the_results": {"notes": ["The remaining notes are on the crystal's structure and ground state.", "The crystal lies 54 meV per atom above another structure of this formula, one from the Materials Project in space group P2_1/m."]}, "run_times": {"this_property": ["HSE06 single point with band energies (8 atoms, 96 k-points, bands at 5 k-points): 17 s on 16 vCPUs (AMD EPYC).", "HSE06 single point (8 atoms, 96 k-points): 13 s on 16 vCPUs (AMD EPYC).", "Together these used 8.0 vCPU-minutes."]}}